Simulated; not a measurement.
{"formula": "InGaUBr6", "space_group": "P-31c", "property": "effective masses", "method": {"name": "r²SCAN+U without spin–orbit coupling or phonons, as the bare bands' conductivity masses, averaged over each edge's carriers at 300 K", "program": "The DFT code and BoltzTraP2 26.3.1", "known_error": "We have no test on magnets or on bands as narrow as its electrons', whose masses depend strongly on the functional and the U, and whose real carriers often hop as small polarons."}, "notes": ["A carrier's mass is the harmonic mean over directions.", "The distance to the next band is the least at one k-point, among the states within 0.1 eV of the edge.", "A density-of-states mass is that of one band with both spins which would hold as many carriers.", "The moments are held in their order, which a real crystal may have lost at 300 K. Another order, even of nearly the same energy, can halve or double a heavy mass.", "These masses can depend strongly on the U, and with the same U two codes differed by a quarter in one of our tests. Real carriers in such a crystal may hop as small polarons, which are left out.", "In reality an actinide's 5f bands are much changed by spin–orbit coupling and by correlation, which are left out, so the figures for any edge that is made of them are only a rough guide.", "The remaining notes are on the crystal's structure and ground state.", "The ground state's moments on uranium are the spins alone, without the orbital moments that spin–orbit coupling brings. The real moments on uranium, and their order, may be quite different, or they may vanish.", "In our tests on UO₂, CeO₂ and CeF₃, the gap in r²SCAN+U was about 1 to 3 eV too narrow (against the measured gaps in Chen and Kaltsoyannis, J. Phys. Chem. C 126, 11426, 2022; Lukens et al., Chemical Science, 2023; and Itoh et al., Journal of Luminescence, 2009).", "With spin–orbit coupling a gap in r²SCAN+U is usually too narrow, so it needn't be nearer the real one than the gap without.", "r²SCAN+U can choose the wrong magnetic order, or give one to a crystal that really has none."], "caution": "Some of these results are doubtful; see the notes after them.", "values": {"electron_mass_mₑ": 23, "electron_masses_by_direction_mₑ": {"in the ab plane": 30, "along c": 16}, "electron_density_of_states_mass_mₑ": 11, "effective_density_of_conduction_states_at_300_K_per_cm3": 9.7e+20, "conduction_bottom_at": "M", "distance_to_the_next_conduction_band_of_its_spin_eV": 0.0, "distance_to_the_conduction_bottom_of_the_other_spin_eV": 1.02, "hole_mass_mₑ": 0.86, "hole_masses_by_direction_mₑ": {"in the ab plane": 0.71, "along c": 1.5}, "hole_density_of_states_mass_mₑ": 0.56, "effective_density_of_valence_states_at_300_K_per_cm3": 1e+19, "valence_top_at": "Γ", "distance_to_the_next_valence_band_of_its_spin_eV": 0.09, "distance_to_the_valence_top_of_the_other_spin_eV": 0.33}, "structure": {"cell": {"a": 7.699, "c": 13.448}, "sites": [["In", "2b", 0, 0, 0], ["Ga", "2c", "1/3", "2/3", 0.25], ["U", "2d", "2/3", "1/3", 0.25], ["Br", "12i", 0.0294, 0.3773, 0.63]], "relaxed_in": "r²SCAN+U (U = 1 eV on uranium)", "starting_structure": "a calculated one from the Alexandria database"}, "ground_state": {"method": "r²SCAN+U", "program": "dft", "energy_above_hull_meV_per_atom": 105, "magnetic_order": "ferromagnetic", "kind_of_order_is_decided_in_this_method": false}, "notes_on_the_results": {"notes": ["The gap of these bands, 0.89 eV, is well under HSE06's, 1.93, so their edges may be other states than the real ones, or have other shapes.", "A check of the slopes at some points suggests that the interpolation makes the electrons about 9% too heavy.", "The remaining notes are on the crystal's structure and ground state.", "The magnetic order is undecided, since the lowest states are too close to rank with confidence. The spins lie 7.7 Å or more apart and hardly couple, so they would be paramagnetic at all but the lowest temperatures.", "The gap depends on the order: in r²SCAN+U and on the same k-points, another state, with opposed spins and no net moment, has a gap that is 0.16 eV wider."]}, "run_times": {"this_property": ["r²SCAN+U single point with band energies, 6 runs (18 atoms, 75 k-points, spin-polarised): from 45 s (bands at 12 k-points) to 7.3 min (bands at 320 k-points) on 16 vCPUs (Intel Xeon), summing to 19 min.", "BoltzTraP2, band interpolation and Boltzmann transport (18 atoms, 8 bands, 219 irreducible k-points): 7 s on 4 vCPUs (AMD EPYC).", "Together these used 5.0 vCPU-hours."]}}